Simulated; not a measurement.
{"formula": "RbHoP4O12", "space_group": "P2_1/c", "property": "relaxed structure and formation energy", "method": {"name": "r²SCAN", "program": "our DFT code", "known_error": "On compounds of trivalent lanthanides with 4f in the core in our tests, it missed measured volumes by 1.5% and five formation enthalpies by 0.1 eV per atom on average. Its competing phases and elements may have used any of our builds. Put on one zero, their energies agreed within 0.13 meV per atom in nine of ten, but about one magnetic run in fifty ended in another state."}, "notes": ["A learned potential took the relaxation's first steps, and DFT finished it. No distortion of lower symmetry was looked for, except any that an order of spins or orbitals brings, so the crystal may be unstable against one.", "The hull is built from a list of measured and predicted phases of these elements, in the same method. Most of those were relaxed by a learned potential and then loosely by DFT, which in a few left the potential's cell as it was.", "A label such as P1 counts that element's sites, in the structure's order.", "The formation energy is relative to bcc Rb, hcp Ho (taken without spin, though weak 5d moments would lower that metal by about 20 meV per atom in r²SCAN with 4f frozen), black P (measured enthalpies usually start from red P or else from white P, which lies higher) and O₂ molecules.", "Our list of phases has no other structure of this formula, so none was compared.", "Ho is calculated as trivalent, with its 4f electrons held in the core, so their moment and levels are left out. Its PAW file is pslibrary's, regenerated with an added f projector that was set by agreement with VASP.", "Holding 4f in the core leaves false steps in formation energy from one lanthanide to the next. In our tests against measurement, and relative to La₂O₃, the sesquioxides in plain r²SCAN are bound too weakly by 0.4 eV for each Pr, 0.25 for Nd and 0.1 for Sm, and too strongly by up to 0.1 for Tb to Er and 0.2 for Tm. Gd's and Lu's, with 4f in the valence, are 0.15 and 0.2 too weak on that scale. The steps are smaller in alloys. The energy above the hull mostly cancels these steps. A frozen 4f shell overstates the lanthanides' contraction. In our r²SCAN tests against measured cells, insulators' volumes were typically 2% too large with Pr or Nd and 1 to 2% too small with Dy to Tm, against 0.5% too large with Y, La or Lu.", "The gap in r²SCAN is usually too narrow, but the 4f levels that are left out, above all Pr's and Tb's, can really lie inside a wide gap, and make the real one narrower still."], "values": {"formation_energy_eV_per_atom": -2.679, "energy_above_hull_meV_per_atom": 0, "band_gap_eV": 6.43, "gap_is_direct": false, "least_direct_gap_eV": 6.45, "density_g_per_cm3": 3.94, "volume_Å3_per_atom": 13.25, "magnetic_order_without_4f_moments": "none", "dimensions_of_bonding": 3, "is_polar": false, "nearest_neighbours_Å": {"P–O": 1.48, "Ho–O": 2.27, "Rb–O": 2.9}, "neighbours": {"Rb": "13 O at 2.90 to 3.71 Å [1 more O at 3.94 Å]", "Ho": "8 O at 2.27 to 2.41 Å [HoO₈ square antiprism]", "P1, P2, P3 and P4": "4 O at 1.48 to 1.61 Å", "O1": "2 P at 1.61 Å (124° apart)", "O2": "1 P at 1.49 Å, 1 Ho at 2.41 Å and 2 Rb at 3.04 and 3.70 Å", "O3, O9, O10, O11 and O12": "1 P at 1.48 to 1.49 Å, 1 Ho at 2.31 to 2.37 Å and 1 Rb at 2.90 to 3.18 Å", "O4, O6 and O7": "2 P at 1.59 to 1.61 Å (130 to 133° apart) and 1 Rb at 3.18 to 3.48 Å", "O5": "1 P at 1.49 Å, 1 Ho at 2.37 Å and 1 Rb at 3.35 Å", "O8": "1 P at 1.49 Å and 1 Ho at 2.27 Å"}, "shortest_distances_of_other_pairs_Å": {"Rb–P": 3.5}, "lowest_mixture_of_other_formulas": [{"formula": "HoP3O9", "space_group": "Cc", "share_of_atoms": 0.722, "formation_energy_eV_per_atom": -2.733, "structure_is_by_analogy": true}, {"formula": "RbPO3", "space_group": "P2_1/c", "share_of_atoms": 0.278, "formation_energy_eV_per_atom": -2.446, "structure_is_from": "the Materials Project"}], "energy_above_that_mixture_meV_per_atom": -25}, "structure": {"cell": {"a": 10.255, "b": 8.845, "c": 12.734, "beta": 124.32}, "sites": [["Rb", "4e", 0.2348, 0.0639, 0.043], ["Ho", "4e", 0.3158, 0.7277, 0.8174], ["P", "4e", 0.0248, 0.0244, 0.2792], ["P", "4e", 0.1983, 0.611, 0.0241], ["P", "4e", 0.3259, 0.1712, 0.3669], ["P", "4e", 0.3894, 0.0927, 0.742], ["O", "4e", 0.037, 0.5494, 0.9002], ["O", "4e", 0.0725, 0.5864, 0.7182], ["O", "4e", 0.1344, 0.5933, 0.3024], ["O", "4e", 0.1551, 0.1566, 0.3439], ["O", "4e", 0.1627, 0.7129, 0.098], ["O", "4e", 0.2677, 0.0477, 0.5965], ["O", "4e", 0.2793, 0.2096, 0.7552], ["O", "4e", 0.2981, 0.6695, 0.9826], ["O", "4e", 0.3708, 0.0275, 0.3346], ["O", "4e", 0.4249, 0.5411, 0.3248], ["O", "4e", 0.4302, 0.2434, 0.4933], ["O", "4e", 0.4767, 0.6782, 0.7435]], "relaxed_in": "r²SCAN", "before_relaxation": {"source": "a calculated one from the Materials Project", "space_group": "P2_1/c", "cell": {"a": 10.387, "b": 8.957, "c": 12.879, "beta": 124.41}, "sites": [["Rb", "4e", 0.2332, 0.0664, 0.0423], ["Ho", "4e", 0.3165, 0.7269, 0.8181], ["P", "4e", 0.0252, 0.025, 0.2785], ["P", "4e", 0.1985, 0.6104, 0.0235], ["P", "4e", 0.3252, 0.1712, 0.3657], ["P", "4e", 0.3886, 0.0919, 0.7416], ["O", "4e", 0.038, 0.5479, 0.8998], ["O", "4e", 0.0716, 0.5857, 0.7173], ["O", "4e", 0.1334, 0.5942, 0.3017], ["O", "4e", 0.1549, 0.1574, 0.3426], ["O", "4e", 0.1629, 0.7123, 0.0969], ["O", "4e", 0.2656, 0.0477, 0.5964], ["O", "4e", 0.2787, 0.2088, 0.7547], ["O", "4e", 0.298, 0.6674, 0.9819], ["O", "4e", 0.3684, 0.0279, 0.3329], ["O", "4e", 0.4243, 0.5415, 0.3244], ["O", "4e", 0.4296, 0.2434, 0.492], ["O", "4e", 0.4795, 0.677, 0.746]]}}, "notes_on_the_results": {"notes": ["Through its 8 O, Ho shares corners with 8 P. Through its 4 O, each P shares corners with 2 Ho and 2 P (P–O–P 124 to 133°). That count leaves out Rb.", "The relaxed crystal is itself among the listed phases, one from the Materials Project, and the Materials Project or the COD lists a sample in its space group.", "No moments survive from a start with parallel spins.", "The band gap is indirect, from a point near k = (0.19, 0.07, 0.3) to Γ. At their nearest, the two edges' k-points lie 0.28 Å⁻¹ apart. The least direct gap lies at Γ. Here k is in the reciprocal axes of the conventional cell."]}, "run_times": {"relaxation_and_ground_state": ["The learned potential PET-OMat, first guess at the structure, which DFT may not use (72 atoms): 14 s on 4 vCPUs (AMD EPYC).", "Our DFT code, r²SCAN single point, 2 runs (72 atoms): 27 s (48 k-points) and 29 s (18 k-points, spin-polarised) on 16 vCPUs (AMD EPYC).", "Our DFT code, r²SCAN relaxation (72 atoms, 18 k-points, 7 steps): 32 s on 16 vCPUs (AMD EPYC).", "Our DFT code, r²SCAN single point with band energies, 2 runs (72 atoms, 18 k-points): 39 s (bands at 20 k-points) and 52 s (bands at 50 k-points) on 16 vCPUs (AMD EPYC).", "Together these used 49 vCPU-minutes."]}}